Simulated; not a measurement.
{"formula": "Mg3IrPd2", "space_group": "Cmmm", "property": "relaxed structure and formation energy", "method": {"name": "r²SCAN", "program": "our DFT code", "known_error": "On alloys and other crystals with few anions or none in our tests, it missed measured formation enthalpies by 0.05 eV per atom and volumes by 1.5% on average. Its competing phases and elements may have used any of our builds. Put on one zero, their energies agreed within 0.13 meV per atom in nine of ten, but about one magnetic run in fifty ended in another state."}, "notes": ["A learned potential took the relaxation's first steps, and DFT finished it. No distortion of lower symmetry was looked for, except any that an order of spins or orbitals brings, so the crystal may be unstable against one.", "The values with spin–orbit coupling rest on a further run, with no atom moved. All the others leave it out. In our tests on six compounds, our DFT code and VASP differed by 0.01 eV per atom on average in the coupling's effect on the formation energy.", "The hull is built from a list of measured and predicted phases of these elements, in the same method. Most of those were relaxed by a learned potential and then loosely by DFT, which in a few left the potential's cell as it was.", "In our tests the cohesive energies of 22 transition metals missed by 0.4 eV per atom on average, and a compound carries its elements' errors in proportion.", "The states at the Fermi level are averaged over about 0.1 eV.", "A label such as Mg1 counts that element's sites, in the structure's order.", "The formation energy is relative to hcp Mg, fcc Ir and fcc Pd (ferromagnetic in r²SCAN, unlike the real metal; the moments lower that metal by about 10 meV per Pd atom).", "Our list of phases has no other structure of this formula, so none was compared."], "values": {"formation_energy_eV_per_atom": -0.616, "energy_above_hull_meV_per_atom": 2, "cohesive_energy_eV_per_atom": 4.03, "band_gap_eV": 0.0, "states_at_fermi_level_per_eV_per_atom": 0.23, "unenhanced_sommerfeld_coefficient_mJ_per_K2_per_mol_of_atoms": 0.54, "density_g_per_cm3": 8.66, "volume_Å3_per_atom": 15.27, "magnetic_order": "none", "formation_energy_with_spin_orbit_eV_per_atom": -0.604, "band_gap_with_spin_orbit_eV": 0.0, "states_at_fermi_level_with_spin_orbit_per_eV_per_atom": 0.22, "dimensions_of_bonding": 3, "is_polar": false, "nearest_neighbours_Å": {"Mg–Ir": 2.67, "Mg–Pd": 2.68}, "neighbours": {"Mg1": "2 Ir at 2.68 Å, 6 Pd (2 at 2.68, 2 at 2.71 and 2 at 2.73 Å) and 6 Mg (1 at 3.03, 4 at 3.15 and 1 at 3.20 Å)", "Mg2": "3 Ir (1 at 2.67 and 2 at 2.68 Å), 5 Pd (1 at 2.70, 3 at 2.73 and 1 at 2.75 Å) and 6 Mg at 3.03 to 3.20 Å", "Ir": "8 Mg (2 at 2.67 and 6 at 2.68 Å), 4 Pd (2 at 3.11 and 2 at 3.12 Å) and 2 Ir at 3.15 Å", "Pd1": "8 Mg (4 at 2.68 and 4 at 2.70 Å), 2 Pd at 3.11 Å and 4 Ir at 3.12 Å", "Pd2": "8 Mg (4 at 2.73 and 4 at 2.75 Å) and 6 Pd at 3.11 Å", "Pd3": "8 Mg (2 at 2.71 and 6 at 2.73 Å), 4 Pd (2 at 3.11 and 2 at 3.17 Å) and 2 Ir at 3.11 Å"}, "lowest_mixture_of_other_formulas": [{"formula": "Mg4IrPd3", "space_group": "P4/mmm", "share_of_atoms": 0.889, "formation_energy_eV_per_atom": -0.645, "structure_is_by_analogy": true}, {"formula": "MgIr", "space_group": "Cmce", "share_of_atoms": 0.111, "formation_energy_eV_per_atom": -0.401, "structure_is_from": "the Materials Project"}], "energy_above_that_mixture_meV_per_atom": 2}, "structure": {"cell": {"a": 4.428, "b": 13.285, "c": 6.229}, "sites": [["Mg", "4k", 0, 0, 0.2435], ["Mg", "8n", 0, 0.3316, 0.2432], ["Ir", "4i", 0, 0.1659, 0], ["Pd", "2b", 0.5, 0, 0], ["Pd", "2c", 0.5, 0, 0.5], ["Pd", "4j", 0, 0.1649, 0.5]], "relaxed_in": "r²SCAN", "before_relaxation": {"source": "a calculated one from the Alexandria database", "space_group": "Cmmm", "cell": {"a": 4.482, "b": 13.438, "c": 6.253}, "sites": [["Mg", "4k", 0, 0, 0.2441], ["Mg", "8n", 0, 0.3317, 0.2443], ["Ir", "4i", 0, 0.1662, 0], ["Pd", "2b", 0.5, 0, 0], ["Pd", "2c", 0.5, 0, 0.5], ["Pd", "4j", 0, 0.1649, 0.5]]}}, "notes_on_the_results": {"notes": ["The relaxed crystal is itself among the listed phases, one from Alexandria.", "No lower state came from starting with parallel spins."]}, "run_times": {"relaxation_and_ground_state": ["The learned potential PET-MAD, first guess at the structure, which DFT may not use (12 atoms): 17 s on 4 vCPUs (AMD EPYC).", "Our DFT code, r²SCAN single point, 5 runs (12 atoms): from 10 s (200 k-points, light settings) to 23 s (480 k-points) on 4 vCPUs (AMD EPYC), summing to 84 s.", "Our DFT code, r²SCAN relaxation, 2 runs (12 atoms, 4 steps): 11 s (192 k-points) and 14 s (480 k-points) on 16 vCPUs (AMD EPYC).", "Our DFT code, r²SCAN single point with band energies (12 atoms, 270 k-points, bands at 214 k-points): 15 s on 16 vCPUs (AMD EPYC).", "Our DFT code, r²SCAN single point with density of states (12 atoms, 135 k-points, 1,080-point k-mesh for the density of states): 11 s on 16 vCPUs (AMD EPYC).", "Our DFT code, r²SCAN+SOC single point with density of states (12 atoms, 135 k-points, 1,080-point k-mesh for the density of states): 62 s on 16 vCPUs (Intel Xeon).", "Together these used 37 vCPU-minutes."]}}